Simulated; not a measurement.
{"formula": "C10H8MnN14", "space_group": "P-1", "property": "magnetocrystalline anisotropy and orbital moments", "method": {"name": "r²SCAN with spin–orbit coupling, in the projected form, by second variation", "program": "dft", "known_error": "On insulators with first-row d³ or high-spin d⁵ ions in our tests, it missed the measured anisotropy by up to 0.35 meV per magnetic atom. On eight of those in the DFT code, second variation missed by up to 0.13 meV, which was half of that crystal's measured value, and gave the wrong sign for one with a tiny anisotropy. r²SCAN has no unique form for spins that can tilt. On 60 random magnets with small cells, in the DFT code but with older PAW data and coarser k-meshes, the spin–orbit part in its multicollinear form, which we trust less, differed from the projected form's by a median of 21%, and had the other sign for 6. In the projected form, second variation came within 10% of self-consistent runs for 56 of the 58 of those that had both."}, "notes": ["The anisotropy is for 0 K, and includes the dipolar energy.", "An element's sites are numbered as they come in the structure.", "The remaining notes are on the crystal's structure and ground state.", "r²SCAN makes azides too stable beside N₂. So an azide can seem stable though the real one would release energy by giving off N₂.", "Without a U, the gap in r²SCAN+rVV10 of a compound with moments on an open d shell can be several times too narrow.", "r²SCAN+rVV10 can choose the wrong magnetic order, or give one to a crystal that really has none."], "values": {"anisotropy_constant_MJ_per_m3": 0.0086, "anisotropy_energy_meV_per_magnetic_atom": 0.02, "easy_axis": "[1 0.16 −0.76]", "hard_axis": "[−0.73 1 −0.25]", "direction_is_clear_of_the_known_error": false}, "structure": {"cell": {"a": 8.172, "b": 8.155, "c": 11.838, "alpha": 83.24, "beta": 69.85, "gamma": 79.85}, "sites": [["Mn", "2i", 0.0374, 0.2966, 0.4802], ["C", "2i", 0.217, 0.7923, 0.2589], ["C", "2i", 0.2894, 0.3306, 0.2154], ["C", "2i", 0.3577, 0.7609, 0.3993], ["C", "2i", 0.3579, 0.8527, 0.1709], ["C", "2i", 0.3993, 0.6699, 0.8611], ["C", "2i", 0.3985, 0.6965, 0.7424], ["C", "2i", 0.4408, 0.3433, 0.118], ["C", "2i", 0.4426, 0.2922, 0.3487], ["C", "2i", 0.4953, 0.1326, 0.7988], ["C", "2i", 0.495, 0.1795, 0.6815], ["N", "2i", 0.0367, 0.315, 0.0478], ["N", "2i", 0.0428, 0.843, 0.6347], ["N", "2i", 0.0921, 0.0348, 0.8639], ["N", "2i", 0.0951, 0.4718, 0.5834], ["N", "2i", 0.105, 0.9669, 0.6022], ["N", "2i", 0.1133, 0.4424, 0.6803], ["N", "2i", 0.1043, 0.673, 0.9488], ["N", "2i", 0.1313, 0.4137, 0.7736], ["N", "2i", 0.1678, 0.0907, 0.57], ["N", "2i", 0.2144, 0.7478, 0.3722], ["N", "2i", 0.2223, 0.0566, 0.8687], ["N", "2i", 0.2493, 0.6584, 0.9629], ["N", "2i", 0.2884, 0.3058, 0.3295], ["N", "2i", 0.3558, 0.0701, 0.8905], ["H", "2i", 0.1003, 0.7807, 0.2386], ["H", "2i", 0.1637, 0.3387, 0.2019], ["H", "2i", 0.2773, 0.7086, 0.7217], ["H", "2i", 0.3539, 0.89, 0.081], ["H", "2i", 0.3508, 0.7219, 0.4914], ["H", "2i", 0.3841, 0.1685, 0.6539], ["H", "2i", 0.4351, 0.3621, 0.0273], ["H", "2i", 0.4359, 0.2704, 0.4422]], "relaxed_in": "r²SCAN+rVV10", "starting_structure": "a measured one from the Crystallography Open Database"}, "ground_state": {"method": "r²SCAN+rVV10", "program": "dft", "energy_above_hull_meV_per_atom": 376, "magnetic_order": "antiferromagnetic"}, "notes_on_the_results": {"notes": ["In the calculated order, spins are parallel out to 3.32 Å, and opposed in all of the Mn–Mn pairs at 4.93 Å. The real crystal's pattern can be another.", "Spin–orbit coupling is added to the collinear state by second variation. In r²SCAN the spin moments within atomic spheres are Mn ±4.12, N8 ±0.05 μB. Without spin–orbit coupling, and on a rough k-mesh, the gap is about 1.6 eV.", "The easiest direction comes out as [1 0.16 −0.76]. Spins along [0.62 1 0.56] cost 0.0195 meV per magnetic atom more, and along [−0.73 1 −0.25], the hardest, 0.0249. The barrier between the first two is K = 0.0086 MJ/m³. K is less than semilocal functionals usually miss by in an insulator, so which direction is easier isn't settled.", "In meV per magnetic atom, the energy along [0.62 1 0.56] less that along [1 0.16 −0.76] is made of +0.0275 from spin–orbit coupling in second variation and −0.0080 from the dipolar fields between the atoms (without a sample's shape). Half the change in each element's spin–orbit energy is Mn +0.0267, C +0.0005, N +0.0006, H +0.0000. That splits what two elements cause together equally between them, and would add up to the first part if second order were exact.", "Orbital moments projected on orthogonalised (Löwdin) atomic orbitals are all under 0.002 μB.", "The dipolar part is summed over the spin density of the run without spin–orbit coupling. It leaves out each atom's field on itself, taking an atom to be all the points that lie nearest to it. With touching spheres as the atoms, it would be −0.0066 meV per magnetic atom, in place of −0.0080.", "In its projected form, r²SCAN sees the spin density only along the direction that is being tested, so a tilt of the spins away from that direction has no exchange field.", "The finest k-mesh has 64 points, with a smearing of 0.05 eV. The directions are compared by their free energies at that smearing. The PAW data and the cutoff, of 561 eV, are the defaults of the DFT code."]}, "run_times": {"this_property": ["r²SCAN single point (132 atoms, 8 k-points, spin-polarised): 20 s on 16 vCPUs (Intel Xeon).", "NumPy and SciPy, dipolar sum over the spin density: 86 s on 16 vCPUs (Intel Xeon).", "r²SCAN single point with force-theorem magnetic anisotropy, continued from the converged state, 2 runs (132 atoms, 8 k-points, spin-polarised): 1.9 min and 6.4 min (64-point k-mesh for the non-self-consistent bands) on 16 vCPUs (Intel Xeon).", "Together these used 2.7 vCPU-hours."]}}